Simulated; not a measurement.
{"formula": "K2Pu2O7", "space_group": "P2_1/m", "property": "Bader charges", "method": {"name": "r²SCAN+U (U = 1 eV on Pu), with Bader's analysis of the density", "program": "our DFT code", "known_error": "In our tests on over 100 crystals, our DFT code's and VASP's mean charges of an element differed by 0.01 e in the median, and by about 0.3 e at most, in perchlorates, where our DFT code's match a calculation with all the electrons."}, "notes": ["Sites are numbered by element in the order of the structure's list, and are given only where an element's atoms differ by 0.05 e or more.", "A Bader charge is not an oxidation state: in a salt it's usually smaller, and in an alloy it also counts how the atoms share the space.", "Our own script averages the atoms' charges, and gives any maximum of the density on a bond between two like atoms of a non-metal or metalloid to those atoms.", "The values leave out spin–orbit coupling.", "The remaining notes are on the crystal's structure and ground state.", "r²SCAN+U can choose the wrong magnetic order, or give one to a crystal that really has none."], "caution": "The crystal's structure or ground state is in some doubt; see the notes after the results.", "structure": {"cell": {"a": 6.869, "b": 7.894, "c": 6.911, "beta": 110.01}, "sites": [["K", "2a", 0, 0, 0], ["K", "2e", 0.0052, 0.25, 0.4639], ["Pu", "2d", 0.5, 0, 0.5], ["Pu", "2e", 0.4835, 0.25, 0.9585], ["O", "2e", 0.2039, 0.25, 0.8692], ["O", "2e", 0.4422, 0.25, 0.6036], ["O", "2e", 0.7636, 0.25, 0.0509], ["O", "4f", 0.2181, 0.5292, 0.4049], ["O", "4f", 0.4816, 0.0467, 0.1793]], "relaxed_in": "r²SCAN+U (U = 1 eV on Pu)", "starting_structure": "a guess, made by putting other elements into another crystal's structure, and relaxing or resizing it with learned potentials"}, "values": {"mean_charges_e": {"K": 0.88, "Pu": 2.72, "O": -1.03}, "charges_of_unlike_sites_e": {"O1": -0.91, "O2": -1.16, "O3": -0.92, "O4": -0.95, "O5": -1.15}, "mean_basin_volumes_Å3": {"K": 18.9, "Pu": 14.3, "O": 15.6}}, "ground_state": {"method": "r²SCAN+U", "program": "our DFT code", "energy_above_hull_meV_per_atom": 14, "magnetic_order": "ferromagnetic", "kind_of_order_is_decided_in_this_method": false}, "notes_on_the_results": {"notes": ["The remaining notes are on the crystal's structure and ground state.", "The crystal's relaxation began in space group P2_1 with 22 atoms in the primitive cell, and ended within 0.03 Å of the higher symmetry of space group P2_1/m.", "Started from a learned potential's guess instead, DFT relaxes the crystal into another form, with space group P2_1/m and 16.27 Å³ per atom, which is 16 meV per atom lower.", "The crystal lies 14 meV per atom above another structure of this formula, one built by analogy with a form of K₂U₂O₇, in space group P-1.", "The ground state's moments on plutonium are the spins alone, without the orbital moments that spin–orbit coupling brings. The real moments on plutonium, and their order, may be quite different, or they may vanish.", "The magnetic order is undecided, since the lowest states are too close to rank with confidence."]}, "run_times": {"this_property": ["Our DFT code, r²SCAN+U single point with Bader charges (22 atoms, 120 k-points, spin-polarised): 4.6 min on 16 vCPUs (Intel Xeon)."]}}